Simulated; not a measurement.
{"formula": "Nb4MoSn2Si", "space_group": "I4/mcm", "property": "plasma frequency and Fermi velocity", "method": {"name": "r²SCAN", "program": "The DFT code and BoltzTraP2 26.3.1", "known_error": "In our tests on 28 metals, its plasma frequencies missed the measured ones by 13% in the median and were mostly too high, most of all in the magnets Fe and FeSn, at 1.7 and 2.6 times the measured."}, "notes": ["BoltzTraP2 interpolated the bands from 513 irreducible k-points. The sums over the Fermi surface are at 300 K, without spin–orbit coupling. The plasma frequency is Drude's, unscreened. All electrons are taken to have one mean free path λ, which isn't calculated. Correlations that make electrons heavier are left out.", "The remaining notes are on the crystal's structure and ground state.", "r²SCAN puts grey tin, the reference for Sn, about 0.1 eV per atom too far below white tin, the metal (against the real difference in Mehl et al., arXiv:2010.07168). So a metal's formation energy can be about 0.1 eV too high for each Sn atom, as our fit to measured intermetallics also finds, with a wide scatter. That changes its energy above the hull only where elemental Sn is a competing phase."], "values": {"plasma_frequency_eV": 2.9, "rms_fermi_velocity_1e5_m_per_s": 2.87, "resistivity_times_mean_free_path_1e-16_ohm_m2": 18.8, "lowest_plasma_frequency_eV": 2.6, "highest_plasma_frequency_eV": 3.42, "resistivity_times_mean_free_path_along_best_axis_1e-16_ohm_m2": 15.2, "resistivity_times_mean_free_path_along_worst_axis_1e-16_ohm_m2": 21.3}, "structure": {"cell": {"a": 10.545, "c": 5.104}, "sites": [["Nb", "16k", 0.0724, 0.2113, 0], ["Mo", "4b", 0, 0.5, 0.25], ["Sn", "8h", 0.1651, 0.6651, 0], ["Si", "4a", 0, 0, 0.25]], "relaxed_in": "r²SCAN", "starting_structure": "a calculated one, made by putting other elements into a structure from the Materials Project or the Crystallography Open Database and relaxing it with the learned potential PET-OMat"}, "ground_state": {"method": "r²SCAN", "program": "dft", "energy_above_hull_meV_per_atom": 42, "magnetic_order": "none"}, "notes_on_the_results": {"notes": ["The plasma frequency is 2.60 eV in the ab plane and 3.42 along c, with a root mean square of 2.90. On their own k-mesh, these sums have 0.69 states per eV and atom at the Fermi level.", "The resistivity times λ is 21.3 × 10⁻¹⁶ Ω m² in the ab plane and 15.2 along c, with a harmonic mean of 18.8."]}, "run_times": {"this_property": ["r²SCAN single point with band energies, 7 runs (16 atoms, 160 k-points): from 10 s (bands at 42 k-points) to 45 s (bands at 210 k-points) on 16 vCPUs (AMD EPYC), summing to 3.4 min.", "BoltzTraP2, band interpolation and Boltzmann transport, 4 runs (16 atoms): from 4 s (9 bands, 42 irreducible k-points) to 6 s (10 bands, 513 irreducible k-points) on 4 vCPUs (AMD EPYC), summing to 18 s.", "Together these used 55 vCPU-minutes."]}}